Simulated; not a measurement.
{"material": "amorphous Al₇₂Zr₂₁Sr₇ oxide", "family": "silicate glasses and oxynitrides", "design": {"base": "Al", "second": "Zr", "second_percent": 21, "third": "Sr", "third_percent": 7, "fourth": null, "fourth_percent": 0, "nitrogen": 0}, "nominal_atomic_percent": {"Al": 28.02, "O": 61.09, "Sr": 2.72, "Zr": 8.17}, "method": "One cell of this glass, which learned potentials quenched from the melt and DFT then relaxed. One cell's values scatter about the glass's. Springs kept the hot anions from pairing. So fast a quench leaves more disorder than a real glass has, and the composition may really crystallise or unmix. VASP then calculated the cells in r²SCAN+rVV10 at one k-point, without spin. A cell counts as relaxed if no force is over 0.15 eV/Å. A learned potential proposes how the ions follow a strain or a field, and directions in which it slides are pinned. That can leave one cell's modulus a fifth too high. The moduli are Voigt's averages, an upper bound. Neighbours are counted within 1.32 times the cation's usual distance to its three nearest anions, and their means are over the cations. The mean bond length averages each kind of bond's median. The formation energy is from the elements' crystals and molecules, whose runs had their own cutoff and k-meshes, with no correction. The electrons' responses are plain r²SCAN's. The spectrum is of independent electrons on a finer mesh, with the empty bands raised by HSE06's shift. Tauc's line is fitted where α is 30,000 to 200,000 per cm, and no gap is given where it ends well below the cells' lowest transitions. The index is at 633 nm, from ε∞ in a finite field, with that spectrum's dispersion.", "check_against_measurements": {"summary": "Against measurements on dense films and bulk glasses of oxides and oxynitrides, this method's mean error, and its root-mean-square error in a change, were: density 1% low and 5% (45 cases); Young's modulus 18% low and 21% (29 cases); index 1% high and 3% (34 cases); dielectric constant κ 3% low and 37% (76 cases); Tauc gap 13% low and 23% (31 cases, and 1 with no value). Over amorphous materials of all sorts, they were 1% high and 2% for 50 bond lengths, and 1% high and 13% for 53 coordination numbers. No formation energy or thermal conductivity was compared.", "properties": {"density": {"bar": "met", "least_change_taken_as_resolved": "12%"}, "Young's modulus": {"bar": "missed, with an error in a change of 21% (23% among films), against a bar of 11% and 64% for predicting no change", "least_change_taken_as_resolved": "26%"}, "refractive index": {"bar": "missed, with an error in a change of 4.1% among films, against a bar of 3.5% and 19% for predicting no change", "least_change_taken_as_resolved": "7%"}, "dielectric constant κ": {"bar": "missed, with an error in a change of 37% (45% among films), against a bar of 15% and 90% for predicting no change", "least_change_taken_as_resolved": "45%"}, "Tauc gap": {"bar": "missed, with an error in a change of 23%, against a bar of 9% and 39% for predicting no change", "least_change_taken_as_resolved": "26%"}, "mean bond length": {"bar": "missed, with an error in a change of 2.7% among films, against a bar of 2% and 22% for predicting no change", "least_change_taken_as_resolved": "4%"}, "mean coordination number": {"bar": "missed, with an error in a change of 13% (15% among films), against a bar of 10% and 69% for predicting no change", "least_change_taken_as_resolved": "17%"}}}, "atoms_in_the_cell": {"Al": 28, "O": 61, "Sr": 3, "Zr": 8}, "density_g_per_cm3": 3.706, "youngs_modulus_gpa": 129.449, "mean_coordination": 5.051, "mean_bond_length_angstrom": 1.963, "formation_energy_ev_per_atom": -3.326, "bulk_modulus_gpa": 96.76, "shear_modulus_gpa": 50.684, "failures": [], "structure_from_the_learned_potential": {"cubic_cell_side_angstrom": 10.677, "positions_angstrom": {"Al": [[2.593, 7.745, 1.489], [2.924, 1.793, 10.012], [9.715, 1.672, 6.692], [7.903, 1.843, 1.433], [5.069, 6.719, 10.541], [7.806, 4.025, 3.273], [5.785, 9.001, 8.214], [3.976, 9.678, 0.025], [6.141, 5.947, 2.45], [1.087, 10.329, 1.806], [4.249, 2.548, 7.037], [0.145, 4.84, 3.404], [3.835, 9.774, 3.039], [6.232, 7.976, 5.284], [7.898, 0.735, 8.428], [1.546, 4.048, 6.231], [9.355, 4.243, 5.962], [5.542, 5.103, 5.403], [8.499, 9.292, 6.248], [2.41, 6.11, 8.742], [2.446, 9.487, 8.378], [0.313, 2.181, 1.274], [7.088, 3.579, 7.484], [8.293, 6.681, 1.114], [10.451, 7.834, 2.338], [3.934, 10.28, 5.981], [6.102, 0.433, 0.113], [0.089, 0.21, 9.615]], "O": [[6.235, 4.664, 3.839], [9.319, 2.65, 0.856], [7.557, 2.348, 3.044], [10.081, 6.524, 1.071], [9.717, 6.94, 8.073], [7.14, 2.269, 8.583], [5.456, 10.215, 3.441], [3.724, 5.513, 9.727], [1.242, 1.304, 2.544], [3.327, 8.086, 3.077], [10.178, 8.866, 6.046], [1.293, 2.649, 10.404], [4.118, 9.416, 8.863], [1.067, 5.566, 9.816], [7.532, 9.136, 4.791], [8.403, 6.58, 10.033], [3.029, 10.56, 4.406], [7.81, 5.273, 2.045], [8.297, 2.742, 6.135], [2.886, 10.022, 1.527], [10.305, 5.707, 5.766], [1.532, 4.46, 4.468], [3.558, 3.114, 0.673], [3.94, 2.731, 8.779], [0.399, 9.386, 3.187], [0.017, 0.436, 0.646], [5.986, 7.384, 3.591], [8.381, 4.797, 7.386], [2.573, 5.999, 1.935], [1.75, 7.805, 8.536], [8.688, 8.164, 2.181], [0.744, 3.908, 1.976], [8.339, 0.282, 6.77], [9.326, 4.202, 4.109], [9.71, 1.274, 8.583], [2.36, 10.072, 6.766], [6.402, 4.738, 8.882], [1.932, 5.505, 7.176], [6.69, 10.376, 9.182], [1.875, 7.894, 5.378], [5.495, 9.593, 0.878], [10.168, 9.289, 9.372], [4.306, 0.755, 10.471], [0.05, 0.873, 5.53], [5.293, 5.215, 0.969], [1.885, 0.216, 9.358], [7.446, 8.482, 7.414], [4.821, 1.034, 6.379], [7.574, 0.127, 1.29], [3.952, 5.555, 4.958], [6.448, 2.233, 0.442], [2.809, 2.878, 6.159], [6.498, 7.28, 1.143], [5.101, 8.967, 6.342], [3.715, 7.867, 0.199], [0.434, 6.583, 3.401], [5.602, 3.656, 6.466], [0.011, 3.292, 6.803], [6.442, 6.413, 6.161], [1.005, 8.395, 1.007], [5.836, 7.408, 9.072]], "Sr": [[6.801, 1.048, 4.907], [9.799, 3.803, 9.429], [2.864, 2.488, 3.712]], "Zr": [[0.457, 7.122, 6.681], [5.307, 3.663, 10.209], [2.162, 4.552, 0.596], [7.547, 6.535, 8.186], [2.499, 6.486, 4.11], [1.01, 9.952, 5.062], [10.454, 7.431, 9.925], [6.832, 9.056, 2.346]]}}, "structure_relaxed_by_dft": {"cubic_cell_side_angstrom": 10.687, "positions_angstrom": {"Al": [[2.575, 7.755, 1.483], [2.929, 1.81, 10.015], [9.729, 1.634, 6.696], [7.881, 1.87, 1.43], [5.082, 6.742, 10.573], [7.812, 4.051, 3.306], [5.799, 9.023, 8.24], [3.954, 9.691, 0.023], [6.132, 5.96, 2.481], [1.077, 10.342, 1.81], [4.201, 2.609, 7.018], [0.147, 4.846, 3.365], [3.827, 9.766, 3.042], [6.22, 8.014, 5.275], [7.941, 0.728, 8.463], [1.463, 4.143, 6.202], [9.383, 4.204, 5.971], [5.539, 5.138, 5.439], [8.527, 9.281, 6.293], [2.473, 6.129, 8.761], [2.464, 9.492, 8.377], [0.296, 2.173, 1.249], [7.098, 3.582, 7.488], [8.29, 6.688, 1.118], [10.448, 7.83, 2.34], [3.932, 10.324, 5.972], [6.077, 0.454, 0.119], [0.109, 0.172, 9.615]], "O": [[6.259, 4.696, 3.889], [9.309, 2.634, 0.824], [7.561, 2.375, 3.05], [10.084, 6.496, 1.084], [9.732, 6.886, 8.062], [7.297, 2.313, 8.618], [5.455, 10.194, 3.449], [3.761, 5.513, 9.759], [1.238, 1.315, 2.523], [3.313, 8.08, 3.072], [10.196, 8.812, 6.078], [1.286, 2.649, 10.394], [4.13, 9.434, 8.875], [1.094, 5.6, 9.805], [7.561, 9.132, 4.832], [8.404, 6.646, 10.046], [3.015, 10.549, 4.401], [7.802, 5.292, 2.068], [8.308, 2.718, 6.127], [2.867, 10.0, 1.53], [10.585, 5.511, 5.889], [1.57, 4.442, 4.378], [3.54, 3.133, 0.648], [3.96, 2.73, 8.778], [0.395, 9.386, 3.18], [0.013, 0.418, 0.633], [5.997, 7.411, 3.589], [8.349, 4.838, 7.295], [2.523, 6.009, 1.928], [1.782, 7.809, 8.521], [8.693, 8.185, 2.155], [0.69, 3.912, 1.927], [8.357, 0.266, 6.8], [9.338, 4.266, 4.136], [9.754, 1.226, 8.595], [2.368, 10.076, 6.766], [6.44, 4.752, 8.911], [2.045, 5.523, 7.199], [6.675, 10.428, 9.188], [1.871, 7.881, 5.38], [5.488, 9.595, 0.858], [10.207, 9.261, 9.348], [4.282, 0.76, 10.513], [0.017, 0.814, 5.516], [5.284, 5.23, 1.009], [1.905, 0.199, 9.37], [7.469, 8.507, 7.477], [4.783, 1.109, 6.308], [7.55, 0.153, 1.295], [3.97, 5.592, 4.934], [6.417, 2.256, 0.444], [2.753, 2.957, 6.166], [6.494, 7.286, 1.142], [5.126, 9.034, 6.353], [3.706, 7.87, 0.197], [0.384, 6.596, 3.444], [5.59, 3.699, 6.51], [0.004, 3.217, 6.831], [6.41, 6.475, 6.184], [0.978, 8.386, 1.003], [5.835, 7.423, 9.094]], "Sr": [[6.847, 1.012, 4.909], [9.786, 3.745, 9.388], [2.873, 2.458, 3.75]], "Zr": [[0.527, 7.106, 6.744], [5.288, 3.71, 10.231], [2.128, 4.557, 0.589], [7.547, 6.547, 8.191], [2.486, 6.471, 4.097], [1.001, 9.913, 5.067], [10.444, 7.401, 9.937], [6.828, 9.065, 2.314]]}}, "run_times": ["melt and quench on the learned potential PET-MAD-S 1.6 (with VASP's single points, to correct its pressure), 6 runs (98 to 101 atoms): 5,720 to 7,147 s each on 4 vCPUs (AMD EPYC).", "r²SCAN+rVV10 relaxation in VASP, 6 runs (98 to 101 atoms): 205 to 858 s each on 16 vCPUs (AMD EPYC, Intel Xeon).", "r²SCAN response to a field in VASP, 4 runs (98 to 100 atoms): 761 to 1,545 s each on 16 vCPUs (AMD EPYC, Intel Xeon).", "r²SCAN+rVV10 force constants in VASP, 4 runs (98 to 100 atoms): 473 to 735 s each on 16 vCPUs (AMD EPYC, Intel Xeon).", "r²SCAN+rVV10 elastic constants in VASP, 6 runs (98 to 101 atoms): 705 to 1,157 s each on 16 vCPUs (AMD EPYC, Intel Xeon).", "HSE06 levels in VASP, 4 runs (98 to 100 atoms): 119 to 288 s each on 16 vCPUs (AMD EPYC, Intel Xeon).", "r²SCAN optical spectrum in VASP, 4 runs (98 to 100 atoms): 515 to 863 s each on 16 vCPUs (AMD EPYC)."]}